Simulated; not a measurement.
{"formula": "MgMn3Fe3P4", "space_group": "P-6m2", "property": "relaxed structure and formation energy", "method": {"name": "r²SCAN", "program": "dft", "known_error": "On magnetic metals in our tests, it missed measured formation enthalpies by 0.08 eV per atom and volumes by 2% on average. Its competing phases and elements may have used any of our builds. Put on one zero, their energies agreed within 0.13 meV per atom in nine of ten, but about one magnetic run in fifty ended in another state."}, "notes": ["A learned potential took the relaxation's first steps, and DFT finished it. No distortion of lower symmetry was looked for, except any that an order of spins or orbitals brings, so the crystal may be unstable against one.", "The hull is built from a list of measured and predicted phases of these elements, in the same method. Most of those were relaxed by a learned potential and then loosely by DFT, which in a few left the potential's cell as it was.", "In our tests the cohesive energies of 22 transition metals missed by 0.4 eV per atom on average, and a compound carries its elements' errors in proportion.", "The states at the Fermi level are averaged over about 0.1 eV.", "A label such as P1 counts that element's sites, in the structure's order.", "Our list of phases has no other structure of this formula, so none was compared.", "r²SCAN puts the magnetic metals Cr, Fe and Co too low in energy beside many of their compounds, so one that has been made can seem unstable, most of all where that element is among its competing phases. In our tests, the formation energies of CoSb, Co₂P, Zr₂Co, HfCo₂, FeGe, FeSi and Cr₃Si lay about 0.1 to 0.2 eV per atom above measured ones, but those of Pt's alloys with Cr or Fe (CrPt₃, FePt, FePt₃ and Fe₃Pt) lay about as far below.", "r²SCAN can give a metal moments that are too large, or that the real one lacks, and can choose the wrong order."], "structure": {"cell": {"a": 6.875, "c": 3.283}, "sites": [["Mg", "1a", 0, 0, 0], ["Mn", "3j", 0.5358, 0.4642, 0], ["Fe", "3k", 0.2005, 0.7995, 0.5], ["P", "1c", "1/3", "2/3", 0], ["P", "3k", 0.8242, 0.1758, 0.5]], "relaxed_in": "r²SCAN", "before_relaxation": {"source": "a calculated one from the Open Quantum Materials Database", "space_group": "P-6m2", "cell": {"a": 6.69, "c": 3.341}, "sites": [["Mg", "1a", 0, 0, 0], ["Mn", "3j", 0.538, 0.462, 0], ["Fe", "3k", 0.2015, 0.7985, 0.5], ["P", "1c", "1/3", "2/3", 0], ["P", "3k", 0.8202, 0.1798, 0.5]]}}, "values": {"formation_energy_eV_per_atom": -0.51, "energy_above_hull_meV_per_atom": 65, "cohesive_energy_eV_per_atom": 4.05, "band_gap_eV": 0.0, "states_at_fermi_level_per_eV_per_atom": 0.29, "unenhanced_sommerfeld_coefficient_mJ_per_K2_per_mol_of_atoms": 0.68, "density_g_per_cm3": 5.94, "volume_Å3_per_atom": 12.22, "magnetic_order": "ferromagnetic", "kind_of_order_is_decided_in_this_method": true, "net_moment_μB_per_formula_unit": 11.01, "dimensions_of_bonding": 3, "is_polar": false, "nearest_neighbours_Å": {"Fe–P": 2.25, "Mn–P": 2.39, "Mg–P": 2.66}, "neighbours": {"Mg": "6 P at 2.66 Å and 6 Fe at 2.90 Å [MgP₆ trigonal prism]", "Mn": "5 P (4 at 2.39 and 1 at 2.41 Å), 4 Fe at 2.68 Å and 2 Mn at 2.70 Å", "Fe": "4 P (2 at 2.25 and 2 at 2.28 Å), 4 Mn at 2.68 Å, 2 Fe at 2.74 Å and 2 Mg at 2.90 Å [FeP₄ tetrahedron, angles 92 to 114°]", "P1": "6 Fe at 2.28 Å and 3 Mn at 2.41 Å", "P2": "2 Fe at 2.25 Å, 4 Mn at 2.39 Å and 2 Mg at 2.66 Å"}, "shortest_distances_of_other_pairs_Å": {"Mg–Mg": 3.28, "Mg–Mn": 3.46}, "lowest_mixture_of_other_formulas": [{"formula": "MnFeP", "space_group": "P-62m", "share_of_atoms": 0.727, "formation_energy_eV_per_atom": -0.536, "structure_is_by_analogy": true}, {"formula": "Mg3P2", "space_group": "Ia-3", "share_of_atoms": 0.151, "formation_energy_eV_per_atom": -0.824, "structure_is_from": "the Materials Project"}, {"formula": "FeP", "space_group": "Pnma", "share_of_atoms": 0.061, "formation_energy_eV_per_atom": -0.45, "structure_is_from": "the Materials Project"}, {"formula": "MnP", "space_group": "Pnma", "share_of_atoms": 0.061, "formation_energy_eV_per_atom": -0.558, "structure_is_from": "the Materials Project"}], "energy_above_that_mixture_meV_per_atom": 65}, "notes_on_the_results": {"notes": ["Through its 6 P, Mg shares faces with 2 Mg, edges with 6 Mn and 6 Fe, and corners with 12 Mn. Through its 5 P, Mn shares edges with 2 Mg, 4 Mn and 4 Fe, and corners with 4 Mg, 6 Mn (Mn–P–Mn 120 to 125°) and 6 Fe. Through its 4 P, Fe shares edges with 2 Mg, 4 Mn and 2 Fe, and corners with 6 Mn and 8 Fe (Fe–P–Fe 92 to 139°).", "The formation energy is relative to hcp Mg, antiferromagnetic δ-Mn (lower in r²SCAN than its usual form), ferromagnetic bcc Fe and black P (measured enthalpies usually start from red P or else from white P, which lies higher)."]}, "run_times": {"relaxation_and_ground_state": ["The learned potential PET-OMat, first guess at the structure, which DFT may not use (11 atoms): 9 s on 4 vCPUs (Intel Xeon).", "r²SCAN single point, 8 runs (11 atoms): from 16 s (112 k-points, spin-polarised) to 48 s (735 k-points, spin-polarised) on 4 vCPUs (AMD EPYC), summing to 4.2 min.", "r²SCAN single point, 15 runs (spin-polarised): from 12 s (11 atoms, 432 k-points, light settings) to 55 s (22 atoms, 480 k-points) on 16 vCPUs (AMD EPYC), summing to 5.9 min.", "r²SCAN relaxation, 7 runs (spin-polarised): from 17 s (11 atoms, 396 k-points, 7 steps) to 41 s (22 atoms, 144 k-points, 7 steps) on 16 vCPUs (AMD EPYC), summing to 3.4 min.", "r²SCAN single point with band energies (11 atoms, 960 k-points, bands at 162 k-points, spin-polarised): 34 s on 16 vCPUs (AMD EPYC).", "Together these used 2.9 vCPU-hours."]}}